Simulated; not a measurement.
{"formula": "Mg2Pd4Pt3", "space_group": "C2/m", "property": "relaxed structure and formation energy", "method": {"name": "r²SCAN", "program": "dft", "known_error": "On alloys and other crystals with few anions or none in our tests, it missed measured formation enthalpies by 0.05 eV per atom and volumes by 1.5% on average. Its competing phases and elements may have used any of our builds. Put on one zero, their energies agreed within 0.13 meV per atom in nine of ten, but about one magnetic run in fifty ended in another state."}, "notes": ["A learned potential took the relaxation's first steps, and DFT finished it. No distortion of lower symmetry was looked for, except any that an order of spins or orbitals brings, so the crystal may be unstable against one.", "The values with spin–orbit coupling rest on a further run, with no atom moved. All the others leave it out.", "The hull is built from a list of measured and predicted phases of these elements, in the same method. Most of those were relaxed by a learned potential and then loosely by DFT, which in a few left the potential's cell as it was.", "In our tests the cohesive energies of 22 transition metals missed by 0.4 eV per atom on average, and a compound carries its elements' errors in proportion.", "The states at the Fermi level are averaged over about 0.1 eV.", "A label such as Pd1 counts that element's sites, in the structure's order.", "The formation energy is relative to hcp Mg, fcc Pd (ferromagnetic in r²SCAN, unlike the real metal; the moments lower that metal by about 10 meV per Pd atom) and fcc Pt.", "Our list of phases has no other structure of this formula, so none was compared."], "structure": {"cell": {"a": 8.658, "b": 3.984, "c": 8.306, "beta": 106.79}, "sites": [["Mg", "4i", 0.3344, 0, 0.7798], ["Pd", "4i", 0.0034, 0, 0.667], ["Pd", "4i", 0.3332, 0, 0.1095], ["Pt", "2a", 0, 0, 0], ["Pt", "4i", 0.3335, 0, 0.4494]], "relaxed_in": "r²SCAN", "before_relaxation": {"source": "a calculated one from the Alexandria database", "space_group": "C2/m", "cell": {"a": 8.714, "b": 4.037, "c": 8.361, "beta": 106.7}, "sites": [["Mg", "4i", 0.3334, 0, 0.7795], ["Pd", "4i", 0.0017, 0, 0.6669], ["Pd", "4i", 0.3339, 0, 0.11], ["Pt", "2a", 0, 0, 0], ["Pt", "4i", 0.3341, 0, 0.4492]]}}, "values": {"formation_energy_eV_per_atom": -0.458, "energy_above_hull_meV_per_atom": 36, "cohesive_energy_eV_per_atom": 4.55, "band_gap_eV": 0.0, "states_at_fermi_level_per_eV_per_atom": 0.82, "unenhanced_sommerfeld_coefficient_mJ_per_K2_per_mol_of_atoms": 1.94, "density_g_per_cm3": 12.83, "volume_Å3_per_atom": 15.24, "magnetic_order": "none", "formation_energy_with_spin_orbit_eV_per_atom": -0.448, "band_gap_with_spin_orbit_eV": 0.0, "states_at_fermi_level_with_spin_orbit_per_eV_per_atom": 0.81, "dimensions_of_bonding": 3, "is_polar": false, "nearest_neighbours_Å": {"Pt–Pt": 2.73, "Mg–Pd": 2.74, "Mg–Pt": 2.74, "Pd–Pt": 2.76}, "neighbours": {"Mg": "5 Pt (1 at 2.74, 2 at 2.80 and 2 at 2.85 Å) and 7 Pd at 2.74 to 2.79 Å [cuboctahedron]", "Pd1": "3 Mg (1 at 2.75 and 2 at 2.79 Å), 3 Pd (1 at 2.76 and 2 at 2.81 Å) and 6 Pt (3 at 2.77 and 3 at 2.80 Å) [cuboctahedron]", "Pd2": "4 Mg (1 at 2.74, 1 at 2.76 and 2 at 2.77 Å), 4 Pt (3 at 2.76 and 1 at 2.82 Å) and 4 Pd (2 at 2.80 and 2 at 2.81 Å) [cuboctahedron]", "Pt1": "8 Pd (6 at 2.76 and 2 at 2.77 Å) and 4 Mg at 2.80 Å [cuboctahedron]", "Pt2": "3 Pt (2 at 2.73 and 1 at 2.76 Å), 3 Mg (1 at 2.74 and 2 at 2.85 Å) and 6 Pd (2 at 2.77, 3 at 2.80 and 1 at 2.82 Å) [cuboctahedron]"}, "shortest_distances_of_other_pairs_Å": {"Mg–Mg": 3.94}, "lowest_mixture_of_other_formulas": [{"formula": "MgPt3", "space_group": "Pm-3m", "share_of_atoms": 0.444, "formation_energy_eV_per_atom": -0.625, "structure_is_from": "the Materials Project"}, {"formula": "MgPd5", "space_group": "Cmmm", "share_of_atoms": 0.333, "formation_energy_eV_per_atom": -0.334, "structure_is_from": "Alexandria"}, {"formula": "MgPd3", "space_group": "I4/mmm", "share_of_atoms": 0.222, "formation_energy_eV_per_atom": -0.471, "structure_is_from": "the Materials Project"}], "energy_above_that_mixture_meV_per_atom": 36}, "notes_on_the_results": {"notes": ["No lower state came from starting with parallel or opposed spins."]}, "run_times": {"relaxation_and_ground_state": ["The learned potential PET-MAD, first guess at the structure, which DFT may not use (9 atoms): 19 s on 4 vCPUs (AMD EPYC).", "r²SCAN single point, 4 runs (9 atoms): from 14 s (240 k-points, light settings) to 16 s (72 k-points, spin-polarised) on 4 vCPUs (AMD EPYC), summing to 60 s.", "r²SCAN single point, 18 runs: from 8 s (9 atoms, 240 k-points, spin-polarised, light settings) to 25 s (18 atoms, 160 k-points, spin-polarised, light settings) on 16 vCPUs, summing to 3.9 min.", "r²SCAN relaxation, 2 runs (9 atoms): 15 s (288 k-points, 6 steps) and 16 s (675 k-points, 4 steps) on 16 vCPUs (AMD EPYC).", "r²SCAN single point with band energies (9 atoms, 320 k-points, bands at 451 k-points): 17 s on 16 vCPUs (AMD EPYC).", "r²SCAN single point with density of states (9 atoms, 144 k-points, 1,152-point k-mesh for the density of states): 9 s on 16 vCPUs (AMD EPYC).", "r²SCAN+SOC single point with density of states (9 atoms, 144 k-points, 1,152-point k-mesh for the density of states): 38 s on 16 vCPUs (AMD EPYC).", "Together these used 93 vCPU-minutes."]}}